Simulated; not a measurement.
{"formula": "MnVF5·2H2O", "space_group": "Imma", "property": "refractive index and optical absorption", "method": {"name": "r²SCAN+U by independent particles, moved to HSE06's gap, without excitons, local fields, phonons or spin–orbit coupling", "program": "dft", "known_error": "We have no test on magnets, and in our tests on 54 other crystals with direct gaps over 1.2 eV, it missed the refractive index measured below the gap by 3% on average."}, "notes": ["In a magnet one shift for all transitions is crude, and those within an ion's own shell, which colour many such crystals, are missing.", "The onsets share the error of HSE06's gap. In our tests on 44 magnetic insulators of 3d metals, HSE06 missed the measured gap, mostly an edge of absorption, by 0.7 eV on average, and was usually too wide.", "The remaining notes are on the crystal's structure and ground state.", "In our tests on five chlorides and bromides, the gap in r²SCAN with a U was up to 1.5 eV too narrow. We have tested no fluoride, whose gap may be several eV too narrow.", "r²SCAN+U can choose the wrong magnetic order, or give one to a crystal that really has none."], "caution": "Some of these results are doubtful; see the notes after them.", "structure": {"cell": {"a": 7.666, "b": 10.916, "c": 6.574}, "sites": [["Mn", "4a", 0, 0, 0], ["V", "4c", 0.25, 0.25, 0.25], ["O", "8h", 0, 0.0695, 0.6946], ["H", "16j", 0.1011, 0.0917, 0.6135], ["F", "4e", 0, 0.25, 0.3292], ["F", "16j", 0.2103, 0.1248, 0.0497]], "relaxed_in": "r²SCAN+U (U = 1.7 eV on Mn and 1 eV on V)", "starting_structure": "a calculated one from the Materials Project"}, "values": {"refractive_index_at_long_wavelengths": 1.48, "electronic_permittivity": 2.18, "refractive_index_at_589_nm": 1.49, "birefringence_at_long_wavelengths": 0.004, "birefringence_at_589_nm": 0.004, "abbe_number": 63, "onset_of_direct_absorption_at_1_per_μm_eV": 4.22, "onset_above_band_gap_eV": 0.68, "onset_of_direct_absorption_at_10_per_μm_eV": 6.27, "direct_absorption_at_589_nm_per_μm": 0, "efficiency_of_an_ideal_solar_cell_0.5_μm_thick_by_direct_absorption_percent": 0.1}, "ground_state": {"method": "r²SCAN+U", "program": "dft", "energy_above_hull_meV_per_atom": 0, "magnetic_order": "antiferromagnetic", "kind_of_order_is_decided_in_this_method": false}, "notes_on_the_results": {"notes": ["Every transition is moved up by 1.72 eV, which makes the least direct gap 3.55 eV, as in HSE06. That is also its band gap, to within 0.02 eV.", "The transition across r²SCAN+U's least direct gap, at Γ, is forbidden or nearly so: its Kane energy 2|p|²/m is under 0.01 eV. No transition at that point up to 3.0 eV higher has a mean Kane energy of 1 eV.", "Direct absorption that is under 1 per μm, but can still matter in a thick piece, begins at the least direct gap of 3.55 eV.", "Some polarisation reaches 1 per μm at 4.18 eV, and each has done so by 5.47 eV. But they don't all reach it at once until 5.99 eV. By axis, it is first reached at 5.47 eV along a, 4.19 eV along b and 5.33 eV along c.", "Up to 11 eV, the mean ε₂, smoothed, has peaks of 0.51 at 6.3 eV, 0.87 at 7.8 eV and 2.1 at 10.8 eV.", "The order of its spins splits polarisations that the given structure makes alike, so the spread of the onsets is unsure, and the birefringence may owe something to that order.", "The remaining notes are on the crystal's structure and ground state.", "The magnetic order is undecided, since the lowest states are too close to rank with confidence.", "The gap depends on the order: in r²SCAN+U and on the same k-points, another state, with a net moment of 5.0 μB per formula unit, has a gap that is 0.05 eV narrower."]}, "run_times": {"this_property": ["HSE06 single point with band energies (26 atoms, 32 k-points, bands at 1 k-point, spin-polarised): 1.8 min on 16 vCPUs (AMD EPYC).", "r²SCAN+U single point with independent-particle optics, 2 runs (26 atoms, 144 k-points, spin-polarised): 1.7 min (1 k-point for the optics, 55 empty bands) and 23 min (86 empty bands) on 16 vCPUs (AMD EPYC).", "Together these used 6.9 vCPU-hours."]}}